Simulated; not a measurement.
{"formula": "YCuZnP2", "space_group": "P3m1", "property": "orbital make-up of the electronic states", "method": {"name": "r²SCAN, with Löwdin's projections of the states", "program": "our DFT code", "known_error": "In our tests on 61 crystals, our DFT code and VASP agreed within 0.05 eV on a centre and 1 point on a share nine times in ten, but another choice of orbitals often changes a share by 10 to 60% of itself, and typically moves a centre by 0.1 eV, or by 0.3 for an early metal's d and 0.7 for a metal's p."}, "notes": ["Our DFT code projects the states on free atoms' orbitals, made orthogonal by Löwdin's method, and our own script averages over energy, so counts and shares are approximate.", "A shell's centre is the mean energy of the middle 80% of its filled states, over all its element's atoms, and its marks are the means around their 10% and 90% points. Its count includes its share of the bonds, so a formally empty shell has one too.", "In our tests against measurement (in arXiv:1505.05245 and arXiv:2007.11150), r²SCAN put the d states of Zn and Cd 1.6 to 3.2 eV too high.", "The shares of the highest filled and the lowest empty state are means over any states that are degenerate with them. Those within 0.3 eV can differ, since a flatter band nearby can outweigh that state.", "The rest of the states lies in shells that aren't named, such as most elements' outer s, or in no orbital, as between the atoms. Most metals' empty p shells aren't projected on, so their neighbours' counts and shares take in part of that weight.", "The d shell of Y is wide enough to take in part of the neighbours' states, so its weight in the filled states can be too high."], "caution": "The crystal's structure or ground state is in some doubt; see the notes after the results.", "structure": {"cell": {"a": 3.954, "c": 6.54}, "sites": [["Y", "1a", 0, 0, 0], ["Cu", "1b", "1/3", "2/3", 0.3443], ["Zn", "1c", "2/3", "1/3", 0.6078], ["P", "1b", "1/3", "2/3", 0.7277], ["P", "1c", "2/3", "1/3", 0.2415]], "relaxed_in": "r²SCAN", "starting_structure": "a calculated one from the Materials Project"}, "values": {"filled_shells": {"Y 4d": {"electrons_per_atom": 2.1, "centre_eV": null, "lower_mark_eV": null, "upper_mark_eV": -1.4}, "Cu 3d": {"electrons_per_atom": 9.7, "centre_eV": -3.36, "lower_mark_eV": -4.6, "upper_mark_eV": -1.9}, "Zn 3d": {"electrons_per_atom": 10.0, "centre_eV": -8.17, "lower_mark_eV": -8.3, "upper_mark_eV": -7.7}, "P 3p": {"electrons_per_atom": 4.3, "centre_eV": -3.83, "lower_mark_eV": -6.4, "upper_mark_eV": -1.5}}, "shares_within_0.3_eV_of_the_valence_band_top_percent": {"P 3p": 65, "Cu 3d": 20, "Y 4d": 9, "Zn 3d": 1, "the rest": 4}, "shares_within_0.3_eV_of_the_conduction_band_bottom_percent": {"Y 4d": 62, "P 3p": 14, "Cu 3d": 8, "Zn 3d": 1, "the rest": 16}, "shares_of_the_highest_filled_state_percent": {"P 3p": 71, "Cu 3d": 19, "Y 4d": 6, "Zn 3d": 1, "the rest": 2}, "shares_of_the_lowest_empty_state_percent": {"Y 4d": 67, "P 3p": 10, "Cu 3d": 8, "the rest": 14}}, "ground_state": {"method": "r²SCAN", "program": "our DFT code", "energy_above_hull_meV_per_atom": 0, "magnetic_order": "none"}, "notes_on_the_results": {"notes": ["Part of Y 4d lies far down, among the s bands, which pull its lower mark down to −10.2 eV, and can pull its centre too, which comes out at −4.02 eV, so neither is given as a value.", "Energies are from the valence-band top, and states are counted down to −12 eV, or −17 for Y 4d, Zn 3d and P 3p. A shell may have gaps between its marks, so its centre is a mean and needn't be a level. Weight in a distant band can pull a mark far out, and the centre too.", "The remaining notes are on the crystal's structure and ground state.", "In r²SCAN, a gap as narrow as this crystal's is often half the real one, or less."]}, "run_times": {"this_property": ["Our DFT code, r²SCAN single point with density of states (5 atoms, 405 k-points, 2,304-point k-mesh for the density of states): 24 s on 4 vCPUs (AMD EPYC)."]}}